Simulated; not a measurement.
{"formula": "HgBeS2", "space_group": "Cm", "property": "piezoelectric response", "method": {"name": "r²SCAN, from the Berry phases and stresses of strained cells, the Born charges and the vibrations at Γ, at 0 K", "program": "dft", "known_error": "In our tests of r²SCAN on three crystals like wurtzite, d₃₃ was 2 to 20% from the measured one, and a soft crystal's coefficients, or those whose electrons' and atoms' parts largely cancel, can be much further off."}, "notes": ["The coefficients are the independent ones of one domain, in Voigt's notation, with x along a and y in the plane of a and b. e is for a held strain, and d for a free crystal. Both change sign in the inverted crystal.", "The values leave out spin–orbit coupling.", "The remaining notes are on the crystal's structure and ground state.", "The gap in r²SCAN is typically 20 to 30% too narrow, by our tests."], "structure": {"cell": {"a": 12.43, "b": 3.705, "c": 6.781, "beta": 98.11}, "sites": [["Hg", "2a", 0, 0, 0], ["Hg", "2a", 0.2387, 0, 0.713], ["Be", "2a", 0.4894, 0, 0.4629], ["Be", "2a", 0.7501, 0, 0.2336], ["S", "2a", 0.2088, 0, 0.075], ["S", "2a", 0.4451, 0, 0.7473], ["S", "2a", 0.66, 0, 0.4761], ["S", "2a", 0.9224, 0, 0.3217]], "relaxed_in": "r²SCAN", "starting_structure": "a calculated one from the Alexandria database"}, "values": {"largest_longitudinal_e_C_per_m2": 0.46, "largest_longitudinal_d_pC_per_N": 5.3, "largest_shear_d_pC_per_N": 10.5, "size_of_hydrostatic_d_pC_per_N": 1.4, "largest_longitudinal_g_mV_m_per_N": 43.8, "largest_thickness_coupling_k2_percent": 1.3, "largest_shear_thickness_coupling_k2_percent": 3.5, "largest_clamped_film_e31f_C_per_m2": 0.57, "largest_harvesting_figure_GPa": 2.8, "e_C_per_m2": {"e11": 0.43, "e12": -0.04, "e13": -0.18, "e15": 0.21, "e24": -0.18, "e26": -0.19, "e31": -0.02, "e32": -0.17, "e33": 0.17, "e35": -0.28}, "d_pC_per_N": {"d11": 4.3, "d12": -0.9, "d13": -2.1, "d15": 5.8, "d24": -3.2, "d26": -6.9, "d31": -0.3, "d32": -1.7, "d33": 1.4, "d35": -7.7}, "elastic_constants_GPa": {"C11": 132, "C12": 35.3, "C13": 53.8, "C22": 113, "C23": 58.2, "C33": 137, "C44": 39.6, "C55": 33.2, "C66": 23.6, "C15": 0.5, "C25": 5.9, "C35": -12.0, "C46": 7.9}}, "ground_state": {"method": "r²SCAN", "program": "dft", "energy_above_hull_meV_per_atom": 78, "magnetic_order": "none"}, "notes_on_the_results": {"notes": ["The longitudinal e is largest in size along (x, y, z) = (0.99, 0.00, 0.14), at +0.46 C/m². Of that, −0.90 comes from the electrons with the atoms held, and +1.36 from the atoms' shifts, to which the vibration at 106 cm⁻¹ (60% S, 27% Hg and 13% Be, by kinetic energy) gives +0.79.", "A plate's most nearly longitudinal thickness vibration has a coupling k² of up to 1.3%, with the plate's normal along (x, y, z) = (0.99, 0.00, 0.16). Along it, the static permittivity with the cell held is 13.6, and the stiffness against stretching is 131 GPa. A shear thickness vibration's k² is up to 3.5%, with the normal along (x, y, z) = (−0.91, 0.00, 0.41). Its motion is along (x, y, z) = (0.42, 0.00, 0.91), with an e of 0.44 C/m² in size and a stiffness at zero field of 43.4 GPa. The static permittivity along that normal is 14.2.", "In a film that its substrate holds in the plane, the transverse coefficient e₃₁,f, which is the charge on its faces for a stretch in the plane, is up to 0.57 C/m² in size, with the film's normal along (x, y, z) = (−0.51, 0.00, 0.86). With that normal, e₃₁,f is −0.57 C/m² for a stretch along (x, y, z) = (0.86, 0.00, 0.51), against −0.27 for one across that. Of the −0.57, +0.74 comes from the electrons with the atoms held, and −1.31 from the atoms' shifts. The harvesting figure e₃₁,f²/ε is up to 2.8 GPa, with the normal along (x, y, z) = (−0.49, 0.00, 0.87), where the film's relative permittivity is 13.1.", "In size, the largest longitudinal d is 5.3 pC/N, along (x, y, z) = (−0.53, 0.00, 0.85). The largest voltage coefficient g of a plate with electrodes on its faces, which is d over the free crystal's permittivity, both along its normal, is 43.8 mV m/N, along (x, y, z) = (−0.50, 0.00, 0.87). The largest shear coefficient of any cut is 10.5 pC/N in size, with the field along (x, y, z) = (−0.92, 0.00, 0.39), and the shear in a plane that contains the field. The hydrostatic coefficient, which is the polarisation that an equal pressure on all sides gives, is 1.4 pC/N in size."]}, "run_times": {"this_property": ["r²SCAN DFPT Γ-point phonons, permittivity and Born charges with their ground state (8 atoms, 162 k-points, further k-points of its own for the field's response): 2.8 min on 16 vCPUs (Intel Xeon).", "r²SCAN single point with Berry-phase polarisation, 5 runs (8 atoms, 405 k-points): 35 to 41 s each on 4 vCPUs (Intel Xeon), summing to 3.1 min.", "r²SCAN single point with Berry-phase polarisation, 4 runs (8 atoms, 405 k-points): 12 to 26 s each on 16 vCPUs (Intel Xeon), summing to 71 s.", "Together these used 76 vCPU-minutes."]}}